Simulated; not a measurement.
{"formula": "AgTaNbS4", "space_group": "P3m1", "property": "one free layer's structure and bands, and the energy to peel it off the crystal", "method": {"name": "r²SCAN+rVV10", "program": "dft", "known_error": "In our tests its exfoliation energies lay within the wide scatter of measurements for three crystals and 35% under the one measurement for a fourth, and of gapless layers only graphene has been compared, whose work function it put 0.3 eV too low."}, "notes": ["The layer is polar, so its work functions are for its lower face and then its upper one, by the heights in its structure.", "The layer's values leave out spin–orbit coupling.", "The shortest contact between the crystal's layers is S–S.", "The layer was relaxed with about 14 Å of vacuum between its images, keeping its symmetry, and wasn't tested for distortions or unstable vibrations. Its cell is converged to about 0.3% by its stress, with any steps made between relaxations in fixed cells.", "The space group and the ground state are the bulk crystal's, as are the sizes of the errors in the later notes, though their warnings about the method hold for the layer too."], "caution": "Some of these results are doubtful; see the notes after them.", "values": {"exfoliation_energy_meV_per_Å2": 25.0, "exfoliation_energy_meV_per_atom": 35, "exfoliation_energy_from_a_better_stacking_meV_per_Å2": 27.0, "layer_band_gap_eV": 0.0, "layer_states_at_fermi_level_per_eV_per_atom": 0.34, "layer_work_function_eV": [5.96, 5.81], "layer_step_in_vacuum_level_eV": 0.15, "layer_magnetic_order": "none", "layer_thickness_between_outermost_nuclei_Å": 10.37, "layer_strain_when_freed_percent": 0.0, "layer_spacing_in_the_crystal_Å": 13.4, "shortest_contact_between_layers_Å": 3.6}, "structure": {"free_layer": {"layer_group_in_its_standard_setting": "p3m1", "cell": {"a": 3.359, "b": 3.359, "gamma": 120.0}, "columns": ["element", "x", "y", "height_Å"], "atoms": [["Ag", 0.3333, 0.6667, -0.272], ["Ta", 0.0, 0.0, 3.683], ["Nb", 0.3333, 0.6667, -3.676], ["S", 0.0, 0.0, -5.186], ["S", 0.0, 0.0, -2.1], ["S", 0.3333, 0.6667, 2.133], ["S", 0.3333, 0.6667, 5.186]], "relaxed_in": "r²SCAN+rVV10"}, "bulk_crystal": {"cell": {"a": 3.359, "c": 13.404}, "sites": [["Ag", "1a", 0, 0, 0], ["Ta", "1b", "1/3", "2/3", 0.2951], ["Nb", "1a", 0, 0, 0.7459], ["S", "1a", 0, 0, 0.1794], ["S", "1a", 0, 0, 0.4073], ["S", "1b", "1/3", "2/3", 0.6331], ["S", "1b", "1/3", "2/3", 0.8635]], "relaxed_in": "r²SCAN+rVV10", "starting_structure": "a calculated one, made by putting other elements into a structure from the Materials Project or the Crystallography Open Database and relaxing it with the learned potential PET-OMat"}}, "ground_state": {"method": "r²SCAN+rVV10", "program": "dft", "energy_above_hull_meV_per_atom": 18, "magnetic_order": "none"}, "notes_on_the_results": {"notes": ["By an estimate from runs of rigid layers, the crystal would gain 2.0 meV/Å² by sliding its layers to another stacking."]}, "run_times": {"this_property": ["r²SCAN+rVV10 single point, 7 runs (7 atoms): from 9 s to 28 s (both of those: 1,445 k-points) on 16 vCPUs (AMD EPYC), summing to 1.7 min.", "r²SCAN+rVV10 single point, 2 runs (7 atoms, 289 k-points, cell with vacuum): 12 to 14 s each on 4 vCPUs (AMD EPYC).", "r²SCAN+rVV10 relaxation in a fixed cell, 2 runs (7 atoms, 289 k-points, cell with vacuum): 8 s (4 steps) and 12 s (5 steps) on 16 vCPUs (AMD EPYC).", "r²SCAN+rVV10 single point with band energies (7 atoms, 289 k-points, bands at 133 k-points, cell with vacuum): 9 s on 16 vCPUs (AMD EPYC).", "Together these used 37 vCPU-minutes."]}}